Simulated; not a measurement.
{"formula": "LiAlCr4Te8", "space_group": "F-43m", "property": "refractive index and optical absorption", "method": {"name": "r²SCAN+rVV10 by independent particles, moved to HSE06's gap, without excitons, local fields, phonons or spin–orbit coupling", "program": "dft", "known_error": "In our test on PbTe, whose gap spin–orbit coupling nearly closes, this method falsely made it a solar cell of 28% efficiency."}, "notes": ["In a magnet one shift for all transitions is crude, and those within an ion's own shell, which colour many such crystals, are missing. If p, d or f levels of Te form a band edge, spin–orbit coupling mixes them, which can brighten a weak or forbidden transition, though not one that parity forbids.", "Spin–orbit coupling, which is left out, may change the gap and this spectrum.", "HSE06 can open a false gap in a magnetic chalcogenide, pnictide or intermetallic compound of V, Cr, Fe, Co or Ni that is really a metal, or make a real gap far too wide: in one of our tests three times the measured one.", "The onsets share the error of HSE06's gap. In our tests on 44 magnetic insulators of 3d metals, HSE06 missed the measured gap, mostly an edge of absorption, by 0.7 eV on average, and was usually too wide.", "The remaining notes are on the crystal's structure and ground state.", "r²SCAN+rVV10 can choose the wrong magnetic order, or give one to a crystal that really has none."], "caution": "Some of these results are doubtful; see the notes after them.", "values": {"refractive_index_at_long_wavelengths": 3.37, "electronic_permittivity": 11.4, "refractive_index_at_589_nm": 3.78, "abbe_number": null, "onset_of_direct_absorption_at_1_per_μm_eV": 1.22, "onset_above_band_gap_eV": 0.7, "onset_of_direct_absorption_at_10_per_μm_eV": 1.55, "direct_absorption_at_589_nm_per_μm": 31, "efficiency_of_an_ideal_solar_cell_0.5_μm_thick_by_direct_absorption_percent": 9.7}, "structure": {"cell": {"a": 11.415}, "sites": [["Li", "4a", 0, 0, 0], ["Al", "4c", 0.25, 0.25, 0.25], ["Cr", "16e", 0.6287, 0.6287, 0.6287], ["Te", "16e", 0.384, 0.384, 0.384], ["Te", "16e", 0.8646, 0.8646, 0.8646]], "relaxed_in": "r²SCAN+rVV10", "starting_structure": "a calculated one, made by putting other elements into a structure from the Materials Project or the Crystallography Open Database and relaxing it with the learned potential PET-OMat"}, "ground_state": {"method": "r²SCAN+rVV10", "program": "dft", "energy_above_hull_meV_per_atom": 12, "magnetic_order": "ferromagnetic", "kind_of_order_is_decided_in_this_method": false}, "notes_on_the_results": {"notes": ["Spin–orbit coupling takes much of r²SCAN+rVV10's gap, so this spectrum, which lacks it, may be far from the real one.", "Every transition is moved up by 0.33 eV, which makes the least direct gap 0.72 eV, as in HSE06. The band gap in HSE06 is 0.52 eV, and without phonons nothing is absorbed between the two.", "The transition across r²SCAN+rVV10's least direct gap, at Γ, is weak: its Kane energy 2|p|²/m is 0.40 eV, as a mean over polarisations. That is summed over the 3 transitions within about 0.03 eV of the lowest. The first transition at that point whose mean Kane energy is 1 eV or more lies 0.97 eV higher.", "Direct absorption that is under 1 per μm, but can still matter in a thick piece, begins at the least direct gap of 0.72 eV.", "Up to 8 eV, the mean ε₂, smoothed by 0.1 eV, has peaks of 9.9 at 2.2 eV and 11 at 4.3 eV.", "Light of 589 nm lies above the direct gap, so the index there is the real part of a complex one, which we haven't tested and which can change fast with the wavelength. The index doesn't rise from 656 nm to 486, where it is 4.00 and 3.37, so it has no Abbe number.", "Sunlight (AM1.5G) offers 66.1 mA/cm² above the band gap of 0.52 eV, of which a film 500 nm thick on a mirror, with no reflection at its front, absorbs 42.1 by direct transitions. With only the radiative loss of a perfect absorber with that gap, a film's efficiency would be 9.7%.", "The remaining notes are on the crystal's structure and ground state.", "The magnetic order is undecided, since the lowest states are too close to rank with confidence.", "The gap depends on the order: in r²SCAN+rVV10 and on the same k-points, another state, with opposed spins and no net moment, has a gap that is 0.30 eV wider.", "Calculated moments can open a gap as narrow as this crystal's in one that is really a metal, as r²SCAN's do in TaSe₂, though a real gap may also be wider."]}, "run_times": {"this_property": ["HSE06 single point with band energies, 3 runs (14 atoms, 3×3×3 k-mesh, spin-polarised): from 70 s (bands at 3 k-points) to 2.1 min (bands at 2 k-points) on 16 vCPUs (Intel Xeon), summing to 5.0 min.", "PBEsol+U single point, 6 runs (14 atoms, 2×2×2 k-mesh, spin-polarised): 10 to 18 s each on 4 vCPUs (Intel Xeon), summing to 88 s.", "PBEsol+U search for the lowest filling of the orbitals (14 atoms, 2×2×2 k-mesh, spin-polarised, light settings): 1.8 min on 4 vCPUs (Intel Xeon).", "r²SCAN+rVV10 single point with independent-particle optics (14 atoms, 128 k-points, 188 bands, k·p interpolation between the k-points, spin-polarised): 3.0 min on 4 vCPUs (Intel Xeon).", "r²SCAN+rVV10 single point with independent-particle optics (14 atoms, 128 k-points, 1 k-point for the optics, 39 empty bands, spin-polarised): 2.8 min on 4 vCPUs (Intel Xeon).", "Together these used 2.0 vCPU-hours."]}}